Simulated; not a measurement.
{"step": "SiH2F* → SiH2* + F*", "face": "NiSi(111)", "about": "Part of a network of reactions for the thermal atomic layer deposition of NiSi on itself. The slab was cut from the crystal at rev-vdW-DF2's lattice (a = 5.156, b = 3.364, c = 5.600 Å), and is 8.2 Å thick, with its lowest 57% of atoms held and Ni and Si outermost. In rev-vdW-DF2 it had the lowest surface energy, by only 1 to 3%, of 39 endings of 9 low-index faces that aren't polar, each in its smallest cell, at chemical potentials midway between those of the film's equilibria with its two neighbouring solids. In rev-vdW-DF2's tests of this slab with Cl, CO and an adatom, a finer k-mesh than the energies' moved an energy of adsorption by up to 0.01 eV (0.8%), a wider cell (where the site was the same) by 0.009 eV (0.7%), and more held layers by 0.03 eV (2.3%), where the percentages are of those energies' mean size.", "method": "Plane-wave PAW DFT in our DFT code. rev-vdW-DF2 made the structures and vibrations, from starts that learned potentials proposed, and r²SCAN+rVV10, optB88-vdW and RPBE are single points on those structures. optB88-vdW is close kin to rev-vdW-DF2, so their agreement shows little, and RPBE has no dispersion, so it binds large fragments too weakly. A star marks what is adsorbed. Each fragment is alone in its cell on a clean face, where a film that grows is crowded and rough. Energies are electronic, with no zero-point energy unless they say so. The slab is Ni42Si48, with its lowest 51 atoms held, in a cell of 1.16 nm² by 25 Å, with a dipole correction. Its k-mesh is 2×2 shifted for structures and 3×3 shifted for energies, which are extrapolated from a Gaussian smearing of 0.2 eV. Each energy had a search for lower electronic states. rev-vdW-DF2's also tested for a magnet, and the other methods have spin only where it found one. Wavenumbers are with the slab held still, so by the reduced mass the stretch of a bond to one of its atoms is too low, by up to about half where that atom is much the lighter. Reactants and products are each at their lowest found, and apart, from runs that aren't among those timed here. Atoms count as bonded within 1.22 times the sum of their covalent radii plus 0.1 Å, and hollows of different stacking aren't told apart.", "search": "The learned potential PET-MAD began 18 scans and 40 guesses with the bonds half made, and refined the lowest, which it also tried at 24 other places. Another learned potential climbed from 32 copies of the lowest tops. DFT tried 3 of the lowest paths, and a lower one may exist. Moves between sites and conformers are taken to be faster than the step. One calculator jumped between all these structures, which is the likely cause of any warning on its trajectory's energy.", "known_errors": ["Against 15 barriers of small molecules on Ru, Rh, Ir and NiAl, derived from measurements (three are those of functionals that match molecular beams, one of them RPBE), the mean absolute error was 0.41 eV (46% of the mean size) in rev-vdW-DF2, 0.50 (55%) in r²SCAN+rVV10, 0.35 (39%) in optB88-vdW and 0.16 (18%) in RPBE. On average rev-vdW-DF2 put the 7 from the gas 0.56 eV (77%) too low, the 5 splittings on the surface 0.29 eV (31%) too low and the 3 recombinations 0.28 eV (22%) too high. In rev-vdW-DF2, 29 differences between them of over 0.2 eV (0.87 on average) were 58% off, and 86% had the right sign. So rev-vdW-DF2 missed our pass mark (0.2 eV and 25%, with differences under 50% off and 85% right in sign). RPBE met it. Trends between faces are barely tested. No measured case had a halogen, a precursor or a large ligand, or was on Mo or a silicide.", "A random 162 steps were searched again on PET-MAD alone, about three times as hard and from another seed. In rev-vdW-DF2 its top was over 0.1 eV lower (about 14% of a typical barrier) in 24, and that much higher in 11. Only 10 of the lower ones were converged saddles that lead to the products, and those were at most 0.5 eV lower.", "As a test of the program alone, VASP made r²SCAN+rVV10 single points on the same structures for 1099 steps of smaller fragments without spin. Its barriers differed from our DFT code's by a mean 0.004 eV (0.6% of their mean size), and by at most 0.03."], "outcome": "The top is a saddle that was converged on DFT's forces, with a negative curvature along its mode. DFT relaxations from its two sides gave the structures before and after it. Those could stop at 0.05 eV/Å, so either may be a shelf and no true minimum.", "top_above_the_reactants_eV": {"rev-vdW-DF2": 0.56, "r²SCAN+rVV10": 0.54, "optB88-vdW": 0.63, "RPBE": 0.72, "range": "0.18 eV, 29% of their mean size (0.09 eV without RPBE)"}, "reaction_energy_eV": {"rev-vdW-DF2": -0.5, "r²SCAN+rVV10": -0.63, "optB88-vdW": -0.46, "RPBE": -0.46, "range": "0.17 eV, 33% of their mean size (0.17 eV without RPBE)", "signs": "agree"}, "rates": {"about": "By transition-state theory, at kT/h over the highest in free energy of the top and the two sides, with no tunnelling, diffusion or count of equivalent paths. Where two fragments meet, a constant is per site, and is to be multiplied by both coverages. The adsorbate's atoms vibrate harmonically on a rigid slab, with imaginary modes and those under 50 cm⁻¹ raised to that, which understates the entropy of what is loosely bound.", "°C": [200, 300, 400], "forward": {"rev-vdW-DF2_zero_point_change_to_the_top_eV": -0.05, "rev-vdW-DF2_prefactor_over_the_top_at_300_°C_per_s": "1.3e+12", "log10_rate_constant_per_s": {"rev-vdW-DF2": [6.7, 7.7, 8.4], "r²SCAN+rVV10": [6.9, 7.8, 8.5], "optB88-vdW": [6.0, 7.1, 7.9], "RPBE": [5.0, 6.3, 7.2], "range": [1.9, 1.5, 1.3], "range_without_RPBE": [0.9, 0.7, 0.6]}}, "backward": {"rev-vdW-DF2_zero_point_change_to_the_top_eV": -0.02, "rev-vdW-DF2_prefactor_over_the_top_at_300_°C_per_s": "8.4e+12", "log10_rate_constant_per_s": {"rev-vdW-DF2": [1.8, 3.8, 5.2], "r²SCAN+rVV10": [0.7, 2.8, 4.4], "optB88-vdW": [1.6, 3.6, 5.0], "RPBE": [0.6, 2.8, 4.3], "range": [1.2, 1.0, 0.9], "range_without_RPBE": [1.1, 1.0, 0.8]}}}, "in_rev-vdW-DF2": {"apart": {"SiH2F*": "Si to 1 Si", "F*": "F to 1 Si", "SiH2*": "Si to 2 Si"}, "along_the_path": {"before": {"eV_against_the_top_on_the_structures_mesh": -0.19, "parting_F1–Si2_Å": 1.84, "bonded": "F to 1 Si; Si to 1 Ni and 1 Si"}, "top": {"eV_against_the_top_on_the_structures_mesh": 0.0, "parting_F1–Si2_Å": 2.46, "bonded": "F to 1 Si; Si to 1 Ni and 1 Si"}, "after": {"eV_against_the_top_on_the_structures_mesh": -0.81, "parting_F1–Si2_Å": 3.81, "bonded": "F to 1 Si; Si to 1 Ni and 2 Si"}}, "at_the_top": {"bonds_to_the_slab_Å": {"F1–Si(s)": [1.69], "Si2–Ni(s)": [2.14], "Si2–Si(s)": [2.9]}, "own_bonds_Å": {"Si2–H3": 1.5, "Si2–H4": 1.5}, "bader_charge_e": -0.42, "bader_charges_e": {"F1": -0.87, "Si2": 1.73, "H3": -0.63, "H4": -0.64}, "work_function_eV": {"clean": 4.92, "with_it": 4.71}, "d_band_centre_of_the_bonded_atoms_when_clean_eV": -2.02, "largest_move_of_a_slab_atom_Å": 0.11, "wavenumbers_cm-1": "138i 74 122 150 308 336 487 502 602 953 2097 2120", "structure_Å": "F1 0.00 0.00 1.67; Si2 1.21 -2.12 1.93; H3 0.40 -2.76 3.02; H4 2.31 -1.36 2.62; Si(s) 0.39 -0.10 0.03; Ni(s) 1.03 -2.37 -0.19"}}, "run_times": ["a search for a fragment's poses with the learned potential PET-MAD (94 atoms): 228 s on 16 vCPUs (AMD EPYC).", "a search for a step's saddles with the learned potential PET-MAD (94 atoms): 1,855 s on 16 vCPUs (AMD EPYC).", "rev-vdW-DF2 search for a saddle and its ends in our DFT code, with the learned potential PET-MAD choosing the steps, 2 runs (94 atoms): 450 to 758 s each on 16 vCPUs (AMD EPYC).", "rev-vdW-DF2 relaxation of a slab in our DFT code (90 atoms): 40 s on 16 vCPUs (AMD EPYC).", "rev-vdW-DF2 single point on a slab in our DFT code, with a search for lower electronic states, 3 runs (90 to 94 atoms): 27 to 490 s each on 16 vCPUs (AMD EPYC).", "r²SCAN+rVV10 single point on a slab in our DFT code, with a search for lower electronic states, 2 runs (90 to 94 atoms): 126 to 216 s each on 16 vCPUs (AMD EPYC).", "optB88-vdW single point on a slab in our DFT code, with a search for lower electronic states, 2 runs (90 to 94 atoms): 44 to 85 s each on 16 vCPUs (AMD EPYC).", "RPBE single point on a slab in our DFT code, with a search for lower electronic states, 2 runs (90 to 94 atoms): 29 to 81 s each on 16 vCPUs (AMD EPYC).", "searches for saddles and their ends with a learned potential, and not DFT (94 atoms): 9 s on one shared H100.", "rev-vdW-DF2 force constants of an adsorbate by finite differences in our DFT code (94 atoms): 427 s on 16 vCPUs (AMD EPYC)."]}